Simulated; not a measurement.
{"formula": "C12H38CuO14S8", "space_group": "P-1", "property": "relaxed structure and formation energy", "method": {"name": "r²SCAN+rVV10", "program": "dft", "known_error": "On molecular and organic crystals with hydrogen in our tests, none with a Hubbard U, it put 14 formation energies 0.1 eV per atom below their measured enthalpies, and made volumes 5% too small, on average. Its competing phases and elements may have used any of our builds. Put on one zero, their energies agreed within 0.13 meV per atom in nine of ten, but about one magnetic run in fifty ended in another state."}, "notes": ["The hull is built from a list of measured and predicted phases of these elements, in the same method. Most of those were relaxed by a learned potential and then loosely by DFT, which in a few left the potential's cell as it was.", "In our tests the cohesive energies of 22 transition metals missed by 0.4 eV per atom on average, and a compound carries its elements' errors in proportion.", "The formation energy leaves out zero-point energy, which matters with so much hydrogen.", "The cohesive energy is relative to free atoms, and not to free molecules.", "An organic compound can lie far above the hull and still keep, since its bonds change only over high barriers.", "The groups are judged by their atoms' distances, and leave out bonds to metals.", "A label such as H1 counts that element's sites, in the structure's order.", "The formation energy is relative to fcc Cu, H₂ molecules, graphite, O₂ molecules and orthorhombic S₈.", "Our list of phases has no other structure of this formula, so none was compared.", "r²SCAN binds monovalent Cu in oxides too weakly against divalent Cu and the metal, by about 0.1 eV for each Cu atom in our test against measurement. So it makes Cu₂O unstable against CuO and Cu, though the real one is stable.", "Without a U, the gap in r²SCAN+rVV10 of a compound with moments on an open d shell can be several times too narrow.", "r²SCAN+rVV10 can choose the wrong magnetic order, or give one to a crystal that really has none."], "caution": "Some of these results are doubtful; see the notes after them.", "structure": {"cell": {"a": 8.022, "b": 9.366, "c": 9.328, "alpha": 97.19, "beta": 90.19, "gamma": 90.52}, "sites": [["Cu", "1a", 0, 0, 0], ["H", "2i", 0.0414, 0.7114, 0.5911], ["H", "2i", 0.0189, 0.3506, 0.2418], ["H", "2i", 0.0668, 0.782, 0.2991], ["H", "2i", 0.0605, 0.3611, 0.648], ["H", "2i", 0.0932, 0.6033, 0.2123], ["H", "2i", 0.0972, 0.0784, 0.5077], ["H", "2i", 0.1198, 0.5372, 0.9376], ["H", "2i", 0.1573, 0.379, 0.3932], ["H", "2i", 0.2952, 0.4933, 0.8208], ["H", "2i", 0.2673, 0.9768, 0.4207], ["H", "2i", 0.2989, 0.16, 0.4999], ["H", "2i", 0.301, 0.9892, 0.6946], ["H", "2i", 0.3057, 0.4663, 1.0068], ["H", "2i", 0.3458, 0.533, 0.5364], ["H", "2i", 0.4299, 0.7241, 0.0521], ["H", "2i", 0.4418, 0.8434, 0.6556], ["H", "2i", 0.4969, 0.9953, 0.7871], ["H", "2i", 0.4339, 0.148, 0.0189], ["H", "2i", 0.4777, 0.3194, 0.1229], ["C", "2i", -0.0035, 0.3195, 0.7372], ["C", "2i", 0.0624, 0.3079, 0.3383], ["C", "2i", 0.2105, 0.0825, 0.4441], ["C", "2i", 0.2245, 0.4647, 0.9128], ["C", "2i", 0.3968, 0.9258, 0.7391], ["C", "2i", 0.4733, 0.7667, 0.955], ["O", "2i", 0.018, 0.0403, 0.2153], ["O", "2i", 0.0534, 0.2482, 0.9978], ["O", "2i", 0.2395, 0.9604, 0.9879], ["O", "2i", 0.3189, 0.6266, 0.4985], ["O", "2i", 0.3911, 0.3813, 0.5823], ["O", "2i", 0.3893, 0.528, 0.2501], ["O", "2i", 0.4125, 0.7862, 0.3332], ["S", "2i", 0.1505, 0.2836, 0.8672], ["S", "2i", 0.1608, 0.142, 0.275], ["S", "2i", 0.2958, 0.8371, 0.8739], ["S", "2i", 0.4378, 0.6407, 0.3645]], "relaxed_in": "r²SCAN+rVV10", "before_relaxation": {"source": "a measured one from the Crystallography Open Database", "space_group": "P-1", "cell": {"a": 8.227, "b": 9.466, "c": 9.594, "alpha": 97.56, "beta": 90.42, "gamma": 90.24}, "sites": [["Cu", "1a", 0, 0, 0], ["H", "2i", 0.0275, 0.7138, 0.6075], ["H", "2i", 0.0319, 0.3545, 0.2575], ["H", "2i", 0.0523, 0.7738, 0.2994], ["H", "2i", 0.0569, 0.357, 0.6651], ["H", "2i", 0.079, 0.618, 0.2158], ["H", "2i", 0.1142, 0.0684, 0.4866], ["H", "2i", 0.1313, 0.518, 0.9541], ["H", "2i", 0.1441, 0.3668, 0.3955], ["H", "2i", 0.2673, 0.4926, 0.8352], ["H", "2i", 0.2699, 0.9886, 0.4156], ["H", "2i", 0.2852, 0.15, 0.4893], ["H", "2i", 0.3016, 0.9609, 0.6836], ["H", "2i", 0.3056, 0.4576, 0.9907], ["H", "2i", 0.345, 0.551, 0.518], ["H", "2i", 0.4338, 0.7217, 0.033], ["H", "2i", 0.4454, 0.8469, 0.6765], ["H", "2i", 0.4601, 0.9933, 0.7804], ["H", "2i", 0.4613, 0.1491, 0.0119], ["H", "2i", 0.4762, 0.2956, 0.1155], ["C", "2i", 0.0019, 0.315, 0.7402], ["C", "2i", 0.0671, 0.3059, 0.3365], ["C", "2i", 0.2139, 0.0803, 0.434], ["C", "2i", 0.2214, 0.4568, 0.9179], ["C", "2i", 0.3851, 0.9187, 0.7384], ["C", "2i", 0.4665, 0.771, 0.9539], ["O", "2i", 0.0239, 0.0423, 0.2113], ["O", "2i", 0.05, 0.2431, 0.9944], ["O", "2i", 0.2353, 0.9617, 0.9824], ["O", "2i", 0.3232, 0.6244, 0.4893], ["O", "2i", 0.3939, 0.3853, 0.5854], ["O", "2i", 0.3937, 0.5293, 0.2492], ["O", "2i", 0.4179, 0.7825, 0.3331], ["S", "2i", 0.1483, 0.2782, 0.8696], ["S", "2i", 0.1637, 0.142, 0.2709], ["S", "2i", 0.2906, 0.8364, 0.8744], ["S", "2i", 0.4404, 0.6385, 0.362]]}}, "values": {"formation_energy_eV_per_atom": -0.482, "energy_above_hull_meV_per_atom": 185, "cohesive_energy_eV_per_atom": 3.91, "band_gap_eV": 1.29, "gap_is_direct": true, "least_direct_gap_eV": 1.29, "density_g_per_cm3": 1.73, "volume_Å3_per_atom": 9.53, "magnetic_order": "ferromagnetic", "kind_of_order_is_decided_in_this_method": false, "net_moment_μB_per_formula_unit": 1.0, "covalent_groups_of_non_metals_per_formula_unit": {"C2H6OS": 6, "HSO4": 2}, "dimensions_of_bonding": 0, "is_polar": false, "nearest_neighbours_Å": {"H–O": 1.01, "H–C": 1.09, "O–S": 1.44, "Cu–O": 1.96}, "neighbours": {"Cu": "6 O (2 at 1.96, 2 at 2.00 and 2 at 2.36 Å) [CuO₆ octahedron, uneven bonds, angles 86 to 94°]", "H1, H2, H3, H4, H5, H6, H7, H8, H9, H10, H11, H12, H13, H15, H16, H17, H18 and H19": "1 C at 1.09 Å", "H14": "1 O at 1.01 Å, facing 1 O at 1.58 Å (O–H···O 175°)", "C1, C2, C3, C4, C5 and C6": "3 H at 1.09 Å and 1 S at 1.78 to 1.79 Å", "O1 and O3": "1 S at 1.54 Å and 1 Cu at 1.96 to 2.00 Å (S–O–Cu 116 to 117°)", "O2": "1 S at 1.52 Å and 1 Cu at 2.36 Å (S–O–Cu 114°)", "O4": "1 H at 1.01 Å and 1 S at 1.59 Å", "O5, O6 and O7": "1 S at 1.44 to 1.48 Å", "S1, S2 and S3": "1 O at 1.52 to 1.54 Å and 2 C at 1.78 to 1.79 Å", "S4": "4 O at 1.44 to 1.59 Å"}, "lowest_mixture_of_other_formulas": [{"formula": "H2O", "space_group": "R-3", "share_of_atoms": 0.575, "formation_energy_eV_per_atom": -1.067, "structure_is_from": "the Materials Project"}, {"formula": "CH4", "space_group": "I-43m", "share_of_atoms": 0.171, "formation_energy_eV_per_atom": -0.258, "structure_is_from": "the Materials Project"}, {"formula": "C", "share_of_atoms": 0.13}, {"formula": "S", "share_of_atoms": 0.082}, {"formula": "CuS2", "space_group": "Pnnm", "share_of_atoms": 0.041, "formation_energy_eV_per_atom": -0.214, "structure_is_from": "the Materials Project"}], "energy_above_that_mixture_meV_per_atom": 185}, "measured": ["Measured at 173 K: a = 8.227 Å, b = 9.466 Å, c = 9.594 Å, α = 97.56°, β = 90.42° and γ = 90.24° (Bieller et al., Acta Crystallographica E, 2005; COD 2205740). The relaxed volume is 6.1% smaller. In the measured cell, the relaxed fractional coordinates put every atom but H within 0.12 Å of its measured place, and every H within 0.31 Å. A measured place of H is often rough, above all where it was found with X-rays, which hardly see H and put it too near the atom that it is bonded to."], "notes_on_the_results": {"notes": ["DFT reaches this structure both by itself and after a learned potential has taken the relaxation's first steps. No distortion of lower symmetry was looked for, except any that an order of spins or orbitals brings, so the crystal may be unstable against one.", "Its volume ends 6% smaller than in the measured structure from which it began. The calculation leaves out thermal and zero-point expansion.", "Through its 6 O, Cu shares corners with 6 S. Through their 1 O, S1 to S3 each share a corner with 1 Cu. Through its 4 O, S4 shares no corner. That count leaves out C.", "The strongest bonds, judged by their lengths, form separate CuH₃₆C₁₂O₆S₆ and HSO₄ groups, and the shortest contact between those is H–O at 1.58 Å. That joins two of one kind of part, and not parts of different kinds. Between atoms other than H it is O–O at 2.59 Å.", "The relaxed crystal is itself among the listed phases, one from the Materials Project, and the Materials Project or the COD lists a sample in its space group.", "The magnetic order is undecided, since the lowest states are too close to rank with confidence. The spins lie 8.0 Å or more apart and hardly couple, so they would be paramagnetic at all but the lowest temperatures.", "The band gap is direct, at the zone-boundary point k = (0, 0.5, 0). Both edges of the gap belong to the minority spin. The valence bands are as high at the zone-boundary point k = (0.5, −0.5, 0), to within 0.01 eV. The conduction bands are as low at Γ, to within 0.01 eV. Here k is in the reciprocal axes of the conventional cell."]}, "run_times": {"relaxation_and_ground_state": ["The learned potential PET-MAD, first guess at the structure, which DFT may not use (73 atoms): 40 s on 4 vCPUs (Intel Xeon).", "r²SCAN+rVV10 single point, 17 runs: from 7 s (73 atoms, 12 k-points, spin-polarised, light settings) to 34 s (146 atoms, 8 k-points, spin-polarised, light settings) on 16 vCPUs, summing to 6.1 min.", "r²SCAN+rVV10 relaxation, 5 runs (spin-polarised): from 27 s (73 atoms, 54 k-points, 2 steps) to 2.0 min (146 atoms, 32 k-points, 2 steps) on 16 vCPUs, summing to 7.0 min.", "r²SCAN+rVV10 single point with band energies, 2 runs (73 atoms, 64 k-points, spin-polarised): 94 s (bands at 94 k-points) and 2.8 min (bands at 59 k-points) on 16 vCPUs (Intel Xeon).", "Together these used 4.7 vCPU-hours."]}}